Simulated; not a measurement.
{"formula": "ScNiB4", "space_group": "Pbam", "property": "plasma frequency and Fermi velocity", "method": {"name": "r²SCAN", "program": "The DFT code and BoltzTraP2 26.3.1", "known_error": "In our tests on 28 metals, its plasma frequencies missed the measured ones by 13% in the median and were mostly too high, most of all in the magnets Fe and FeSn, at 1.7 and 2.6 times the measured."}, "notes": ["BoltzTraP2 interpolated the bands from 1155 irreducible k-points. The sums over the Fermi surface are at 300 K, without spin–orbit coupling. The plasma frequency is Drude's, unscreened. All electrons are taken to have one mean free path λ, which isn't calculated. Correlations that make electrons heavier are left out."], "caution": "Some of these results are doubtful; see the notes after them.", "values": {"plasma_frequency_eV": 3.32, "rms_fermi_velocity_1e5_m_per_s": 3.58, "resistivity_times_mean_free_path_1e-16_ohm_m2": 17.1, "lowest_plasma_frequency_eV": 2.35, "highest_plasma_frequency_eV": 4.22, "resistivity_times_mean_free_path_along_best_axis_1e-16_ohm_m2": 11.0, "resistivity_times_mean_free_path_along_worst_axis_1e-16_ohm_m2": 31.5}, "structure": {"cell": {"a": 5.776, "b": 11.199, "c": 3.236}, "sites": [["Sc", "4g", 0.127, 0.1504, 0], ["Ni", "4g", 0.1346, 0.4116, 0], ["B", "4h", 0.0211, 0.6937, 0.5], ["B", "4h", 0.1159, 0.5488, 0.5], ["B", "4h", 0.1343, 0.9675, 0.5], ["B", "4h", 0.211, 0.8136, 0.5]], "relaxed_in": "r²SCAN", "starting_structure": "a calculated one from the Materials Project"}, "ground_state": {"method": "r²SCAN", "program": "dft", "energy_above_hull_meV_per_atom": 0, "magnetic_order": "none"}, "notes_on_the_results": {"notes": ["The plasma frequency is 4.22 eV along c, 3.13 along a and 2.35 along b, with a root mean square of 3.32.", "The resistivity times λ is 11.0 × 10⁻¹⁶ Ω m² along c, 19.0 along a and 31.5 along b, with a harmonic mean of 17.1.", "These figures aren't quite converged: between the two densest k-meshes that were used, the lowest, the middle and the highest plasma frequency differ by 0.13, 0.07 and 0.03 eV, and their root mean square by 2%."]}, "run_times": {"this_property": ["r²SCAN single point with band energies, 8 runs (24 atoms, 216 k-points): from 13 s (bands at 78 k-points) to 39 s (bands at 320 k-points) on 16 vCPUs, summing to 3.4 min.", "BoltzTraP2, band interpolation and Boltzmann transport, 4 runs (24 atoms, 10 bands): from 2 s (78 irreducible k-points) to 9 s (1,155 irreducible k-points) on 4 vCPUs, summing to 18 s.", "Together these used 56 vCPU-minutes."]}}